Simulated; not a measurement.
{"formula": "Sr2Cu2TeO6Br2", "space_group": "P2_1/c", "property": "phonon spectrum", "method": {"name": "harmonic phonons by finite displacements in r²SCAN", "program": "The DFT code for the forces and phonopy 4.13 for the interpolation, with our own scripts for the force constants and sums", "known_error": "In our tests of r²SCAN on magnetic insulators, mostly with a U, the highest optical frequency at Γ, without any longitudinal shift, was typically 1% from the measured one and at worst 35% (17 crystals), and the entropy, which lacks the spins' part, up to 22% too low (4)."}, "notes": ["The force constants are from frozen waves at 12 distinct wavevectors, on a superlattice that is at least 18 Å across.", "The LO–TO splitting is from Born charges and ε∞ found by perturbation theory with PBEsol+U, on the crystal as relaxed in PBEsol+U, with a U of 7 eV on Cu, so the longitudinal modes and the highest frequency are less sure than the rest.", "The sums over the modes are given whether or not the crystal survives to each temperature, and leave out anharmonicity, thermal expansion and the spins' part.", "An instability between the calculated wavevectors could be missed, as could a weak one to a uniform strain.", "The Debye temperature is that of a Debye spectrum with the same mean frequency, and can lie far from the usual one, which rests on the sound waves.", "The dispersion's lines are in the reciprocal axes of the conventional cell, and run from Γ up to the wave that doubles the primitive cell. A point with * is interpolated, which is least sure for the lowest branches, and can make a real mode imaginary. At ζ = 0 the longitudinal modes have their shift for that direction.", "Wavevectors q are in the reciprocal axes of the conventional cell.", "The values leave out spin–orbit coupling.", "The remaining notes are on the crystal's structure and ground state.", "r²SCAN can choose the wrong magnetic order, or give one to a crystal that really has none."], "caution": "The crystal's structure or ground state is in some doubt; see the notes after the results.", "structure": {"cell": {"a": 9.493, "b": 5.204, "c": 9.384, "beta": 95.14}, "sites": [["Sr", "4e", 0.2758, 0.1025, 0.6829], ["Cu", "4e", 0.0801, 0.5174, 0.8648], ["Te", "2a", 0, 0, 0], ["Br", "4e", 0.3885, 0.6122, 0.8367], ["O", "4e", 0.033, 0.164, 0.187], ["O", "4e", 0.1169, 0.7045, 0.0452], ["O", "4e", 0.1614, 0.1903, 0.9422]], "relaxed_in": "r²SCAN", "starting_structure": "a measured one from the Crystallography Open Database"}, "values": {"has_imaginary_modes": false, "highest_frequency_cm-1": 702, "optical_frequencies_at_gamma_cm-1": [45, 48, 56, 64, 64, 66, 76, 81, 82, 84, 86, 90, 95, 96, 97, 108, 111, 112, 127, 128, 134, 136, 138, 140, 145, 145, 154, 159, 167, 170, 170, 181, 191, 204, 217, 220, 229, 243, 268, 275, 283, 293, 296, 297, 308, 334, 345, 351, 366, 372, 382, 401, 415, 418, 442, 466, 472, 474, 477, 512, 512, 518, 521, 562, 569, 588, 594, 627, 638, 639, 647, 686, 690, 696, 701], "frequencies_at_zone_boundary_cm-1": {"q = (1/2, 0, 0)": [25, 29, 40, 49, 50, 50, 61, 62, 68, 73, 76, 82, 83, 86, 90, 93, 96, 108, 108, 110, 115, 120, 134, 137, 138, 139, 140, 141, 147, 153, 162, 172, 180, 183, 191, 192, 205, 216, 217, 229, 243, 268, 274, 283, 293, 296, 297, 308, 334, 345, 355, 368, 372, 382, 401, 418, 418, 443, 466, 472, 477, 480, 511, 512, 520, 522, 562, 571, 594, 596, 627, 638, 638, 665, 689, 690, 696, 702], "q = (0, 0, 1/2)": [25, 25, 46, 46, 53, 53, 61, 61, 71, 71, 82, 82, 94, 94, 97, 97, 104, 104, 107, 107, 113, 113, 128, 128, 136, 136, 140, 140, 149, 149, 163, 163, 169, 169, 191, 191, 204, 204, 231, 231, 256, 256, 278, 278, 289, 289, 309, 309, 337, 337, 367, 367, 376, 376, 411, 411, 442, 442, 468, 468, 492, 492, 499, 499, 528, 528, 565, 565, 599, 599, 628, 628, 652, 652, 692, 692, 701, 701], "q = (1/2, 0, 1/2)": [33, 33, 47, 47, 59, 59, 65, 65, 67, 67, 81, 81, 87, 87, 92, 92, 103, 103, 110, 110, 113, 113, 133, 133, 136, 136, 138, 138, 154, 154, 163, 163, 174, 174, 191, 191, 201, 201, 230, 230, 256, 256, 278, 278, 289, 289, 308, 308, 337, 337, 368, 368, 374, 374, 412, 412, 445, 445, 467, 467, 491, 491, 496, 496, 527, 527, 566, 566, 601, 601, 628, 628, 649, 649, 692, 692, 700, 700], "q = (1/2, 1/2, 1/2)": [45, 45, 57, 57, 57, 57, 72, 72, 87, 87, 94, 94, 94, 94, 101, 101, 114, 114, 121, 121, 122, 122, 134, 134, 137, 137, 139, 139, 150, 150, 151, 151, 173, 173, 186, 186, 217, 217, 227, 227, 228, 228, 261, 261, 268, 268, 300, 300, 358, 358, 373, 373, 376, 376, 423, 423, 450, 450, 468, 468, 474, 474, 509, 509, 519, 519, 584, 584, 587, 587, 636, 636, 641, 641, 692, 692, 698, 698], "q = (0, 1/2, 0)": [46, 46, 53, 53, 59, 59, 76, 76, 85, 85, 94, 94, 95, 95, 103, 103, 109, 109, 115, 115, 124, 124, 129, 129, 134, 134, 142, 142, 154, 154, 159, 159, 171, 171, 184, 184, 209, 209, 220, 220, 241, 241, 257, 257, 268, 268, 309, 309, 360, 360, 365, 365, 376, 376, 424, 424, 450, 450, 465, 465, 477, 477, 496, 496, 531, 531, 582, 582, 587, 587, 632, 632, 647, 647, 689, 689, 699, 699], "q = (1/2, 1/2, 0)": [46, 46, 52, 52, 60, 60, 72, 72, 84, 84, 92, 92, 96, 96, 106, 106, 114, 114, 119, 119, 127, 127, 128, 128, 133, 133, 142, 142, 149, 149, 154, 154, 171, 171, 184, 184, 210, 210, 220, 220, 241, 241, 256, 256, 268, 268, 309, 309, 360, 360, 365, 365, 377, 377, 425, 425, 450, 450, 465, 465, 477, 477, 496, 496, 530, 530, 584, 584, 587, 587, 633, 633, 646, 646, 689, 689, 699, 699], "q = (0, 1/2, 1/2)": [49, 49, 52, 52, 62, 62, 70, 70, 86, 86, 91, 91, 97, 97, 100, 100, 113, 113, 115, 115, 120, 120, 132, 132, 136, 136, 140, 140, 153, 153, 157, 157, 173, 173, 185, 185, 216, 216, 227, 227, 228, 228, 262, 262, 267, 267, 301, 301, 358, 358, 373, 373, 376, 376, 423, 423, 450, 450, 467, 467, 474, 474, 510, 510, 520, 520, 582, 582, 587, 587, 635, 635, 642, 642, 693, 693, 698, 698]}, "dispersion_cm-1": {"(ζ, 0, 0)": {"ζ = 0": [0, 0, 0, 45, 48, 56, 64, 64, 67, 78, 81, 82, 84, 86, 91, 95, 96, 108, 110, 111, 116, 127, 127, 135, 136, 138, 140, 145, 145, 159, 159, 170, 170, 181, 191, 197, 204, 217, 220, 229, 243, 268, 275, 283, 293, 296, 297, 307, 334, 345, 355, 368, 372, 382, 401, 418, 418, 442, 466, 472, 477, 480, 512, 512, 521, 522, 562, 569, 594, 595, 627, 638, 639, 665, 689, 690, 696, 701], "ζ = 1/4*": [16, 19, 30, 41, 49, 55, 59, 66, 71, 73, 79, 81, 84, 88, 88, 93, 102, 104, 109, 111, 114, 124, 131, 136, 137, 138, 140, 143, 146, 156, 160, 171, 176, 181, 191, 195, 204, 217, 218, 229, 243, 268, 274, 283, 293, 296, 297, 307, 334, 345, 355, 368, 372, 382, 401, 418, 418, 442, 466, 472, 477, 480, 511, 512, 521, 522, 562, 570, 594, 595, 627, 638, 639, 665, 689, 690, 696, 701], "ζ = 1/2": [25, 29, 40, 49, 50, 50, 61, 62, 68, 73, 76, 82, 83, 86, 90, 93, 96, 108, 108, 110, 115, 120, 134, 137, 138, 139, 140, 141, 147, 153, 162, 172, 180, 183, 191, 192, 205, 216, 217, 229, 243, 268, 274, 283, 293, 296, 297, 308, 334, 345, 355, 368, 372, 382, 401, 418, 418, 443, 466, 472, 477, 480, 511, 512, 520, 522, 562, 571, 594, 596, 627, 638, 638, 665, 689, 690, 696, 702]}, "(0, ζ, 0)": {"ζ = 0": [0, 0, 0, 45, 48, 56, 64, 64, 66, 76, 81, 82, 84, 86, 90, 95, 96, 97, 108, 111, 112, 127, 127, 136, 138, 140, 140, 145, 150, 154, 165, 167, 170, 170, 181, 191, 204, 217, 222, 229, 243, 268, 278, 283, 293, 296, 297, 308, 345, 348, 351, 366, 378, 382, 401, 415, 420, 442, 466, 474, 477, 504, 512, 518, 521, 534, 562, 569, 588, 601, 627, 638, 647, 655, 687, 696, 697, 701], "ζ = 1/4": [39, 42, 42, 52, 56, 59, 61, 66, 79, 79, 82, 85, 91, 93, 98, 101, 102, 105, 111, 114, 124, 127, 128, 130, 132, 137, 141, 147, 148, 154, 155, 157, 169, 176, 179, 191, 205, 216, 218, 228, 245, 245, 257, 267, 288, 292, 307, 311, 348, 356, 363, 366, 370, 384, 410, 423, 429, 445, 467, 467, 477, 497, 504, 505, 525, 533, 570, 574, 587, 598, 627, 641, 643, 652, 686, 694, 697, 701], "ζ = 1/2": [46, 46, 53, 53, 59, 59, 76, 76, 85, 85, 94, 94, 95, 95, 103, 103, 109, 109, 115, 115, 124, 124, 129, 129, 134, 134, 142, 142, 154, 154, 159, 159, 171, 171, 184, 184, 209, 209, 220, 220, 241, 241, 257, 257, 268, 268, 309, 309, 360, 360, 365, 365, 376, 376, 424, 424, 450, 450, 465, 465, 477, 477, 496, 496, 531, 531, 582, 582, 587, 587, 632, 632, 647, 647, 689, 689, 699, 699]}, "(0, 0, ζ)": {"ζ = 0": [0, 0, 0, 45, 48, 56, 64, 64, 68, 80, 81, 82, 84, 86, 95, 96, 97, 106, 108, 111, 113, 127, 127, 135, 136, 138, 140, 145, 145, 159, 159, 168, 170, 170, 181, 191, 204, 217, 220, 229, 246, 268, 275, 283, 293, 296, 298, 307, 334, 345, 357, 372, 375, 382, 401, 418, 440, 442, 466, 472, 477, 484, 512, 512, 521, 528, 562, 569, 594, 601, 627, 638, 639, 660, 690, 696, 697, 701], "ζ = 1/4*": [15, 26, 36, 40, 53, 54, 58, 63, 76, 78, 80, 82, 82, 89, 93, 97, 105, 106, 106, 108, 111, 126, 127, 133, 136, 137, 138, 141, 148, 155, 160, 165, 169, 171, 184, 194, 204, 208, 223, 240, 242, 271, 272, 277, 291, 294, 304, 308, 334, 342, 359, 371, 375, 380, 405, 416, 441, 442, 466, 470, 483, 487, 506, 507, 524, 529, 563, 568, 596, 600, 626, 632, 646, 657, 690, 694, 699, 701], "ζ = 1/2": [25, 25, 46, 46, 53, 53, 61, 61, 71, 71, 82, 82, 94, 94, 97, 97, 104, 104, 107, 107, 113, 113, 128, 128, 136, 136, 140, 140, 149, 149, 163, 163, 169, 169, 191, 191, 204, 204, 231, 231, 256, 256, 278, 278, 289, 289, 309, 309, 337, 337, 367, 367, 376, 376, 411, 411, 442, 442, 468, 468, 492, 492, 499, 499, 528, 528, 565, 565, 599, 599, 628, 628, 652, 652, 692, 692, 701, 701]}}, "density_of_states": {"bin_width_cm-1": 40, "percent_of_modes": [1, 11, 14, 14, 6, 5, 5, 5, 3, 5, 4, 5, 5, 2, 5, 3, 3, 5]}, "mean_frequency_cm-1": 289, "mean_frequency_by_element_cm-1": {"Sr": 112, "Cu": 211, "Te": 252, "Br": 90, "O": 447}, "debye_temperature_of_the_mean_frequency_K": 555, "widest_gap_cm-1": 28, "branch_groups": [{"branches": 48, "range_cm-1": [0, 312], "kinetic_energy_percent": {"Br": 25, "Sr": 25, "Cu": 22, "O": 19}}, {"branches": 6, "range_cm-1": [334, 385], "kinetic_energy_percent": {"O": 81, "Te": 11}}, {"branches": 4, "range_cm-1": [401, 455], "kinetic_energy_percent": {"O": 91}}, {"branches": 8, "range_cm-1": [464, 534], "kinetic_energy_percent": {"O": 88}}, {"branches": 4, "range_cm-1": [562, 613], "kinetic_energy_percent": {"O": 94}}, {"branches": 4, "range_cm-1": [626, 673], "kinetic_energy_percent": {"O": 94}}, {"branches": 4, "range_cm-1": [686, 702], "kinetic_energy_percent": {"O": 95}}], "zero_point_energy_meV_per_atom": 53.8, "vibrational_free_energy_meV_per_atom": {"50 K": 53, "100 K": 50, "200 K": 35, "298 K": 12, "600 K": -98, "1000 K": -299}, "vibrational_entropy_J_per_K_mol_atoms": {"50 K": 3.3, "100 K": 9.1, "200 K": 18.9, "298 K": 26.5, "600 K": 42.1, "1000 K": 54.4}, "isochoric_heat_capacity_J_per_K_mol_atoms": {"50 K": 5.8, "100 K": 11.2, "200 K": 17.3, "298 K": 20.4, "600 K": 23.6, "1000 K": 24.4}, "isochoric_specific_heat_at_298_K_J_per_g_K": 0.388, "mean_on_site_force_constant_N_per_m": {"Sr": 78, "Cu": 214, "Te": 697, "Br": 43, "O": 215}, "rms_displacement_along_one_axis_at_298_K_Å": {"Sr": 0.115, "Cu": 0.085, "Te": 0.07, "Br": 0.135, "O": 0.09}, "rms_displacement_along_one_axis_at_0_K_Å": {"Sr": 0.046, "Cu": 0.041, "Te": 0.03, "Br": 0.052, "O": 0.055}, "rms_displacement_by_axis_at_298_K_Å": {"Sr": {"a": 0.108, "b": 0.099, "c": 0.139}, "Cu": {"a": 0.107, "b": 0.07, "c": 0.074}, "Te": {"a": 0.085, "b": 0.057, "c": 0.063}, "Br": {"a": 0.117, "b": 0.116, "c": 0.165}, "O": {"a": 0.105, "b": 0.079, "c": 0.085}}}, "ground_state": {"method": "r²SCAN", "program": "dft", "energy_above_hull_meV_per_atom": 0, "magnetic_order": "antiferromagnetic"}, "notes_on_the_results": {"notes": ["The optical frequencies at Γ are without the shift of the longitudinal modes, which takes none above the highest.", "The zone's boundary is listed only where a wave doubles the cell. The softest mode there has 30% of its kinetic energy on Sr, 23% on Te, 23% on Cu and 17% on O, and moves the atoms mostly along c.", "The forces are those of its calculated antiferromagnetic order at 0 K.", "The remaining notes are on the crystal's structure and ground state.", "Without a U, the gap in r²SCAN of a compound with moments on an open d shell can be several times too narrow."]}, "run_times": {"this_property": ["r²SCAN single point, 268 runs (spin-polarised): from 36 s (26 atoms, 64 k-points) to 13 min (104 atoms, 16 k-points) on 16 vCPUs, summing to 8.6 h.", "PBEsol+U single point, 2 runs (26 atoms, 24 k-points, spin-polarised): 45 to 48 s each on 4 vCPUs (AMD EPYC).", "PBEsol+U single point (26 atoms, 80 k-points, spin-polarised): 37 s on 16 vCPUs (AMD EPYC).", "PBEsol+U search for the lowest filling of the orbitals (26 atoms, 8 k-points, spin-polarised, light settings): 32 s on 4 vCPUs (AMD EPYC).", "PBEsol+U relaxation (26 atoms, 24 k-points, spin-polarised, 6 steps): 34 s on 16 vCPUs (AMD EPYC).", "PBEsol+U single point with band energies, 4 runs (26 atoms, 80 k-points, spin-polarised): from 40 s (bands at 15 k-points) to 73 s (bands at 77 k-points) on 16 vCPUs (AMD EPYC), summing to 3.5 min.", "PBEsol+U DFPT permittivity and Born charges with their ground state (26 atoms, 36 k-points, further k-points of its own for the field's response, spin-polarised): 2.0 min on 16 vCPUs (AMD EPYC).", "phonopy, phonon spectrum and thermal properties from given force constants (26 atoms): 7 s on 4 vCPUs (AMD EPYC).", "phonopy, phonon density of states from given force constants (26 atoms): 3 s on 4 vCPUs (AMD EPYC).", "phonopy, phonon dispersion from given force constants (26 atoms): 2 s on 4 vCPUs (AMD EPYC).", "Together these used 140 vCPU-hours."]}}